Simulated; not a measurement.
{"formula": "Ti4Pd3Cu2", "space_group": "C2/m", "property": "electric field gradients and quadrupole couplings", "method": {"name": "r²SCAN", "program": "our DFT code", "known_error": "In our tests on 74 crystals, none a known magnet or with a U, 83 quadrupole couplings lay typically 10% from the measured ones, but small ones can be far off, and in four salts with nearly degenerate d orbitals Fe's Mössbauer splittings were mostly 1.6 to 3 times too large."}, "notes": ["The gradients are for atoms at rest. Vzz is the tensor's principal value of largest size. A coupling is the size of eQVzz/h, for the isotope's tabulated quadrupole moment Q (Stone, IAEA, INDC(NDS)-0833, 2021). A site's number counts its element's sites in the structure's order.", "The gradients are those of the magnetic state, whose order, uneven filling of the orbitals or slight distortion can give a site a gradient or an asymmetry that the structure's symmetry forbids. Where it makes a site's atoms differ, the largest is given. An NQR line leaves out the hyperfine field of that order, which would split it.", "The remaining notes are on the crystal's structure and ground state.", "r²SCAN can give a metal moments that are too large, or that the real one lacks, and can choose the wrong order."], "caution": "Some of these results are doubtful; see the notes after them.", "values": {"sites": {"Ti1": {"Vzz_1e21_V_per_m2": -0.38, "asymmetry": 0.53, "isotope": "49Ti", "quadrupole_coupling_size_MHz": 2.28, "highest_NQR_line_MHz": 0.475}, "Ti2": {"Vzz_1e21_V_per_m2": -0.53, "asymmetry": 0.25, "isotope": "49Ti", "quadrupole_coupling_size_MHz": 3.15, "highest_NQR_line_MHz": 0.671}, "Pd1": {"Vzz_1e21_V_per_m2": -1.27, "asymmetry": 0.47, "isotope": "105Pd", "quadrupole_coupling_size_MHz": 20.3, "highest_NQR_line_MHz": 5.85}, "Pd2": {"Vzz_1e21_V_per_m2": 1.51, "asymmetry": 0.59, "isotope": "105Pd", "quadrupole_coupling_size_MHz": 24.1, "highest_NQR_line_MHz": 6.82}, "Cu": {"Vzz_1e21_V_per_m2": -0.8, "asymmetry": 0.07, "Vzz_axis": "at 58° to its shortest bond (to Ti)", "isotope": "63Cu", "quadrupole_coupling_size_MHz": 4.26, "highest_NQR_line_MHz": 2.13}}}, "structure": {"cell": {"a": 8.731, "b": 3.939, "c": 8.149, "beta": 108.07}, "sites": [["Ti", "4i", 0.0178, 0, 0.3369], ["Ti", "4i", 0.3329, 0, 0.1152], ["Pd", "2a", 0, 0, 0], ["Pd", "4i", 0.3339, 0, 0.4417], ["Cu", "4i", 0.3289, 0, 0.7817]], "relaxed_in": "r²SCAN", "starting_structure": "a calculated one from the Alexandria database"}, "ground_state": {"method": "r²SCAN", "program": "our DFT code", "energy_above_hull_meV_per_atom": 88, "magnetic_order": "antiferromagnetic"}, "notes_on_the_results": {"notes": ["By Löwdin's projections, Cu's d orbitals hold 9.68 electrons, and dxy + dx²−y² − (dxz + dyz)/2 − dz² is −0.01, with z along the axis of Vzz. These counts move charge from anions to cations, so they compare only between sites with like neighbours, and to about 0.03 electron. A positive imbalance makes Vzz more positive, but uneven p orbitals, which aren't counted, often outweigh it.", "The gradient at Pd1 and Pd2 is what is left of large parts that cancel. In our repeats of gradients over 0.3 × 10²¹ V/m² that passed our other checks, our DFT code's and VASP's sizes differed by over a quarter at 3 of 36 sites of Pd and 12 of 55 of Pt.", "At Ti1, Ti2, Pd1 and Pd2, a coarser mesh of k-points may change the gradient by up to a quarter, or by 0.04 × 10²¹ V/m² where it is small."]}, "run_times": {"this_property": ["Our DFT code, r²SCAN single point with electric field gradients, 2 runs (18 atoms, spin-polarised): 82 s (768 k-points) and 1.8 min (405 k-points) on 16 vCPUs.", "Our DFT code, r²SCAN single point (18 atoms, 392 k-points, spin-polarised): 2.7 min on 16 vCPUs (Intel Xeon).", "Together these used 93 vCPU-minutes."]}}